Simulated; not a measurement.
{"formula": "Ag2InAlSe4", "space_group": "I-4", "property": "point defect", "of": {"defect": "N on Se's site"}, "method": {"name": "HSE06 supercell at one k-point, with the atoms held where r²SCAN+rVV10 left them after a search in PBEsol, and corrected for its size", "program": "VASP 6.6.1, with our DFT code for the band gap and the permittivities, and pydefect 0.10.1 for the correction", "known_error": "Only two deep acceptors' levels were checked, which were 0.06 and 0.13 eV deeper than measured."}, "notes": ["Charges from +1 to −1 were calculated, in a supercell of 48 atoms whose images lie 11.1 Å apart. There, at one mean-value k-point, away from Γ, VASP relaxed seven defect structures with PBEsol, and then, with r²SCAN+rVV10, the best at each charge that the defect held. A relaxation stops, often at its first step in the second functional, once it is predicted to gain under 4 meV more in the first or 8 meV in the second, and that gain is counted. One that runs out of steps may have up to 50 meV left. The size correction (after Kumagai and Oba) uses a static permittivity of 9.6 to 9.7 by axis.", "Only the nearest neighbours are listed, so longer bonds may be left out.", "The remaining notes are on the crystal's structure and ground state.", "r²SCAN+rVV10 puts Cu's and Ag's filled d levels too high, so such a compound's gap is typically 0.6 to 1.1 eV too narrow, and can close."], "values": {"host_band_gap_eV": 1.61, "stable_charges": [0, -1], "transition_levels": [{"charges": "0/-1", "above_valence_band_eV": 0.27, "below_conduction_band_eV": 1.33}]}, "structure": {"cell": {"a": 6.051, "c": 11.316}, "sites": [["Ag", "2a", 0, 0, 0], ["Ag", "2c", 0, 0.5, 0.25], ["In", "2b", 0, 0, 0.5], ["Al", "2d", 0, 0.5, 0.75], ["Se", "8g", 0.2292, 0.2652, 0.632]], "relaxed_in": "r²SCAN+rVV10", "starting_structure": "a calculated one from the Materials Project"}, "ground_state": {"method": "r²SCAN+rVV10", "program": "our DFT code", "energy_above_hull_meV_per_atom": 1, "magnetic_order": "none"}, "notes_on_the_results": {"notes": ["VASP then ran HSE06 on two of the defect's structures and on the perfect cell, with the atoms held. Those are the states that were stable in r²SCAN or might become so, and the hybrid hasn't tested any other charge. The valence-band top is the perfect cell's highest level, moved by r²SCAN's step from its k-point to the true top, and the gap of 1.6 eV is HSE06's by our DFT code.", "As the Fermi level rises through the gap, the defect's charge goes from 0 to −1. (0/−1) lies 0.27 eV above the valence-band top and 1.33 eV below the conduction-band bottom. No positive state was found to be stable in the gap.", "Counting from the valence-band top, the study from r²SCAN+rVV10's energies, in the same gap, has (0/−1) at 0.46 eV.", "At a charge of −1, it has 1 Al at 1.80 Å, 1 In at 2.10 Å and 2 Ag at 2.23 Å, where Se had 1 Al at 2.39 Å, 1 In at 2.59 Å and 2 Ag at 2.64 Å, and lies 0.3 Å off the site. At a charge of 0, with one unpaired electron and 36% of the atoms' spin on one N, it has 1 Al at 1.82 Å, 1 In at 2.13 Å and 2 Ag at 2.22 Å, where Se had 1 Al at 2.39 Å, 1 In at 2.59 Å and 2 Ag at 2.64 Å, and lies 0.3 Å off the site."]}, "run_times": {"this_property": ["Our DFT code, r²SCAN single point, 2 runs (8 atoms): 12 s (200 k-points) and 14 s (4×4×4 k-mesh) on 4 vCPUs.", "Our DFT code, r²SCAN single point with band energies, 3 runs (8 atoms): from 7 s (5×5×5 k-mesh, bands at 4 k-points) to 13 s (4×4×4 k-mesh, bands at 3 k-points) on 4 vCPUs, summing to 31 s.", "Our DFT code, HSE06 single point with band energies (8 atoms, 75 k-points, bands at 2 k-points): 43 s on 16 vCPUs (AMD EPYC).", "Our DFT code, r²SCAN DFPT Γ-point phonons, permittivity and Born charges with their ground state (8 atoms, 5×5×5 k-mesh, 8×8×8 k-mesh for the density and further k-points of its own for the field's response): 3.4 min on 4 vCPUs (AMD EPYC).", "pydefect, finite-size charge corrections, 12 runs: 2 to 3 s each on 4 vCPUs, summing to 26 s.", "Its runs, timed or not, include those on the perfect crystal, and the semilocal search for the defect's structures."]}}